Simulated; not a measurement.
{"formula": "RhPt4Cu7", "space_group": "P-3m1", "property": "plasma frequency and Fermi velocity", "method": {"name": "r²SCAN", "program": "The DFT code and BoltzTraP2 26.3.1", "known_error": "In our tests on 28 metals, its plasma frequencies missed the measured ones by 13% in the median and were mostly too high, most of all in the magnets Fe and FeSn, at 1.7 and 2.6 times the measured."}, "notes": ["BoltzTraP2 interpolated the bands from 946 irreducible k-points. The sums over the Fermi surface are at 300 K, without spin–orbit coupling. The plasma frequency is Drude's, unscreened. All electrons are taken to have one mean free path λ, which isn't calculated. Correlations that make electrons heavier are left out.", "These are the figures of the magnetic order that is given, and can change much with that order.", "The remaining notes are on the crystal's structure and ground state.", "The magnetic orders were compared without spin–orbit coupling, which is strong on Rh, and can change which is lowest."], "caution": "The crystal's structure or ground state is in some doubt; see the notes after the results.", "values": {"plasma_frequency_eV": 6.23, "rms_fermi_velocity_1e5_m_per_s": 6.43, "resistivity_times_mean_free_path_1e-16_ohm_m2": 8.97, "lowest_plasma_frequency_eV": 3.95, "highest_plasma_frequency_eV": 7.1, "resistivity_times_mean_free_path_along_best_axis_1e-16_ohm_m2": 7.07, "resistivity_times_mean_free_path_along_worst_axis_1e-16_ohm_m2": 19.4, "spin_polarisation_of_current_percent": 14}, "structure": {"cell": {"a": 2.687, "c": 25.324}, "sites": [["Rh", "1a", 0, 0, 0], ["Pt", "2d", "1/3", "2/3", 0.1678], ["Pt", "2d", "1/3", "2/3", 0.4152], ["Cu", "1b", 0, 0, 0.5], ["Cu", "2c", 0, 0, 0.253], ["Cu", "2d", "1/3", "2/3", 0.6701], ["Cu", "2d", "1/3", "2/3", 0.9175]], "relaxed_in": "r²SCAN", "starting_structure": "a calculated one from the Alexandria database"}, "ground_state": {"method": "r²SCAN", "program": "dft", "energy_above_hull_meV_per_atom": 53, "magnetic_order": "ferromagnetic", "kind_of_order_is_decided_in_this_method": false}, "notes_on_the_results": {"notes": ["The plasma frequency is 7.10 eV in the ab plane and 3.95 along c, with a root mean square of 6.23.", "The resistivity times λ is 7.07 × 10⁻¹⁶ Ω m² in the ab plane and 19.4 along c, with a harmonic mean of 8.97.", "The mean plasma frequency is 4.70 eV for the majority spin and 4.09 eV for the minority spin, which add in squares. In these sums the two spins have 0.19 and 0.28 states per eV and atom, with root-mean-square velocities of 7.65 and 5.46 × 10⁵ m/s. With one relaxation time, the current's spin polarisation is 14%, in favour of the majority spin.", "The remaining notes are on the crystal's structure and ground state.", "The magnetic order is undecided, since the lowest states are too close to rank with confidence. DFT often gives a metal weak moments that the real one lacks, so this one's may not be real."]}, "run_times": {"this_property": ["r²SCAN single point with band energies, 13 runs (12 atoms, 648 k-points, spin-polarised): from 26 s to 85 s (both of those: bands at 160 k-points) on 16 vCPUs, summing to 11 min.", "BoltzTraP2, band interpolation and Boltzmann transport, 4 runs (12 atoms, 35 bands): from 20 s (61 irreducible k-points) to 32 s (946 irreducible k-points) on 4 vCPUs (AMD EPYC), summing to 1.8 min.", "Together these used 3.2 vCPU-hours."]}}